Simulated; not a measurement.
{"formula": "AgP2HS6", "space_group": "C2/c", "property": "electric field gradients and quadrupole couplings", "method": {"name": "r²SCAN", "program": "dft", "known_error": "In our tests on 74 crystals, 83 quadrupole couplings of various elements lay typically 10% from the measured ones, and within 25% four times in five, though small ones can be far off."}, "notes": ["The gradients are for atoms at rest. Vzz is the tensor's principal value of largest size. A coupling is the size of eQVzz/h, for the isotope's tabulated quadrupole moment Q (Stone, IAEA, INDC(NDS)-0833, 2021). A site's number counts its element's sites in the structure's order.", "Our tests had no ²H.", "The remaining notes are on the crystal's structure and ground state.", "r²SCAN puts Cu's and Ag's filled d levels too high, so such a compound's gap is typically 0.6 to 1.1 eV too narrow, and can close."], "structure": {"cell": {"a": 12.362, "b": 13.31, "c": 5.641, "beta": 114.54}, "sites": [["Ag", "4e", 0, 0.2239, 0.25], ["P", "8f", 0.2182, 0.4233, 0.6949], ["H", "4e", 0, 0.6704, 0.25], ["S", "8f", 0.1113, 0.0888, 0.1021], ["S", "8f", 0.1197, 0.2993, 0.7025], ["S", "8f", 0.1488, 0.4422, 0.2808]], "relaxed_in": "r²SCAN", "starting_structure": "a calculated one from the Alexandria database"}, "values": {"sites": {"Ag": {"Vzz_1e21_V_per_m2": -2.43, "asymmetry": 0.47}, "P": {"Vzz_1e21_V_per_m2": -4.12, "asymmetry": 0.44}, "H": {"Vzz_1e21_V_per_m2": -0.25, "asymmetry": 0.6, "isotope": "2H", "quadrupole_coupling_size_MHz": 0.017, "highest_NQR_line_MHz": 0.015}, "S1": {"Vzz_1e21_V_per_m2": 18.2, "asymmetry": 0.33, "Vzz_axis": "towards a neighbouring P", "isotope": "33S", "quadrupole_coupling_size_MHz": 30.5, "highest_NQR_line_MHz": 15.5}, "S2": {"Vzz_1e21_V_per_m2": 17.5, "asymmetry": 0.54, "Vzz_axis": "towards a neighbouring P", "isotope": "33S", "quadrupole_coupling_size_MHz": 29.4, "highest_NQR_line_MHz": 15.4}, "S3": {"Vzz_1e21_V_per_m2": -20.9, "asymmetry": 0.63, "Vzz_axis": "at 88° to its shortest bond (to P)", "isotope": "33S", "quadrupole_coupling_size_MHz": 35.1, "highest_NQR_line_MHz": 18.7}}}, "ground_state": {"method": "r²SCAN", "program": "dft", "energy_above_hull_meV_per_atom": 60, "magnetic_order": "none"}, "notes_on_the_results": {"notes": ["By Löwdin's projections, S1's p orbital along the axis of Vzz holds 1.15 electrons, and the two across it 1.70 each on average; S2's p orbital along the axis of Vzz holds 1.16 electrons, and the two across it 1.67 each on average; S3's p orbital along the axis of Vzz holds 1.83 electrons, and the two across it 1.28 each on average. These counts move charge from anions to cations, so they compare only between sites with like neighbours, and to about 0.03 electron. In our tests such counts followed large changes of a gradient, but not always those of about 10%."]}, "run_times": {"this_property": ["r²SCAN single point with electric field gradients (20 atoms, 90 k-points): 10 s on 16 vCPUs (Intel Xeon).", "r²SCAN single point (20 atoms, 90 k-points): 22 s on 16 vCPUs (Intel Xeon).", "Together these used 8.5 vCPU-minutes."]}}